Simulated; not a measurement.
{"title": "Selective deposition: the packing of a layer of SiMe₃(NMe₂) [(dimethylamino)trimethylsilane] on methylated amorphous SiO₂ (a model of SiOCH), with 2.8 Si–CH₃ and 1.4 OH per nm²", "series": [{"series": "Selective deposition: a layer of SiMe₃(NMe₂) [(dimethylamino)trimethylsilane] on each surface", "what_changes": "the surface"}, {"series": "Selective deposition: a layer of each inhibitor on methylated amorphous SiO₂ (a model of SiOCH), with 2.8 Si–CH₃ and 1.4 OH per nm²", "what_changes": "the inhibitor"}], "layer": "a layer of SiC₃H₉ from SiMe₃(NMe₂), held by Si–O bonds, in place of some of the face's H", "equation": "SiMe₃(NMe₂) + H* → SiC₃H₉* + C₂H₇N", "notation": "A star marks what is bound to the surface.", "method": {"slab": "The slab was cut from a glass that the learned potential PET-MAD-S 1.6 quenched from the melt, and that r²SCAN+rVV10 relaxed to zero stress. Its lower part is held, and the cut bonds there are capped with H or OH. That potential chose which silanols to condense, and CH₃ then took the place of four of the six OH that were left. One OH lies in the open, and the other is sheltered, on a Si that also bears a CH₃. r²SCAN+rVV10 relaxed that, and found none of a learned potential's annealed forms lower. For this record DFT relaxed all but the 34 held atoms of the slab's 109 (Si₂₉C₄H₂₀O₅₆), in a periodic cell of 12.05 by 12.04 Å at 91° (1.45 nm²) that is 27.5 Å high.", "dft": "Plane-wave PAW DFT, with a cutoff of 540 eV (around which the plane waves fade out), the Γ point alone, Gaussian smearing of 0.01 eV and a dipole correction. Each gas is one molecule in a box, at the same cutoff. Structures were converged on r²SCAN+rVV10's own forces, nearly always to 0.04 eV/Å, and to 0.1 unless a doubt says otherwise, by our optimiser, in which a learned potential only chooses the next point. Each energy is then a single point with a search for lower electronic states, magnetic ones included. The values in HSE06-D3(BJ), optB88-vdW, rev-vdW-DF2 and ωB97M-V are such single points on r²SCAN+rVV10's structures, and not those methods' own minima or saddles.", "form": "Its form is the product of a first reaction on the clean face: exchange of its NMe₂ with the face's O–H.", "search": "Molecules were added one at a time, from 187 starts in all, which the potential PET-MAD (PET-MAD-S 1.6, learned from r²SCAN without spin), with D3(BJ) added, relaxed and ranked. In that search each took the lowest site that was left, and the earlier ones kept theirs, though DFT may have preferred other sites at each coverage. The best were also annealed from 450 K with a second learned potential. At each listed coverage DFT took a few steps from the best few of each search, and relaxed the lowest. A lower packing may exist.", "lower_forms": "In r²SCAN+rVV10, a start from the face's shape under a tert-butyl inhibitor found the cell with 2 molecules 0.43 eV lower. DFT relaxed each such form, in which molecules or protons have moved, and perhaps some of the face's own atoms and bonds. The energies below are the lowest forms', but the structures, their other properties and the run times are the first search's."}, "known_errors": ["This method's transition states missed our check against measurements: r²SCAN+rVV10 put 18 of 19, mostly of small molecules on silicon and metals, lower against the gas than experiments do, and was off by 0.38 eV on average (76% of their mean size, or 3.7 decades in a rate at 250 °C), and rev-vdW-DF2 by 0.30 eV (59%). A second check judged r²SCAN+rVV10's mean errors by pass marks that we fixed beforehand. Its measurements are mostly of small molecules, and its desorptions mostly of weakly bound ones, near 200 K. The 55 free-energy barriers to desorption from metals were 22% off, mostly too high, which passes, but is no better than guessing one value for all (rev-vdW-DF2 was 30% off, mostly too low, and misses). Without Au and Ag r²SCAN+rVV10's error is 32%, which would miss. The 31 on bare oxides and graphite were 18% off, which passes (rev-vdW-DF2 was 29% off, and misses). The 20 prefactors of desorption were 1.5 decades off, mostly too high, which only just passes, but is no better than guessing one value for all. The 16 free-energy barriers to a first reaction on metals were 26% off, mostly too low, which misses (rev-vdW-DF2 was 26% off, mostly too low, and misses). The 14 free-energy barriers to a layer's decomposition on metals were 51% off, mostly too high, which misses, and is no better than guessing one value for all (rev-vdW-DF2 was 50% off, and misses). The worst was four times too high, in a perfect layer that left its fragments no free site, and 3 more layers gave no value. The 10 chances that a precursor reacts at a collision were 4.2 decades off, too high in 8, which misses, and is no better than guessing one value for all (rev-vdW-DF2 was 4.0 decades off, too high in 8, and misses). About half of those references are our estimates from the dose that saturates a face, whereas the calculation is for its best site. The 12 chances that H₂ or CH₄ reacts at a collision with a metal were 1.6 decades off, too high in 12, which passes (rev-vdW-DF2 was 1.0 decades off, too high in 10, and passes). The 43 full layers' densities were 27% off, which misses. On metals the outcome was right for 42 of 43 molecules that react on heating, and 18 of 27 that leave whole, which misses. Another 5 of its slowest cases hadn't ended. No rate was checked for a precursor of Mo, Ru or Hf, on a native oxide, or for any precursor on a layer.", "Of 30 random early layers that were searched again, twice as hard and from another seed, 28 (nine on conductors) were compared in r²SCAN+rVV10, as the other two had since been given another form. The full layer's count changed in 10 (36%), by one molecule in seven and by two in three, so its density is rough. At the same coverage the mean energy of adding moved by 0.05 eV on average (4% of its mean size), either way. The first molecule's moved by over 0.1 eV in five, and by 0.69 eV (32%) at most.", "This is one patch of 1.5 nm² of one glass, whose sites differ from each other and from other patches'. It has strained small rings, and hollows about 5 Å deep. Its methyls are all on top, where a real low-k film also has them inside, and often pores.", "Every molecule takes one form, that of the first on the clean face, and counts only if it lies about as close to the face as that. Later reactions, such as further bonds to the face or cross-links, are left out, as are the barriers to adding each molecule. The cell holds a whole number of molecules, so the density comes in steps of 0.69 per nm². A real layer has disorder and gaps that so small a cell can't show.", "Energies are electronic ones, extrapolated to no smearing, with no zero-point, thermal or entropy terms and no spin–orbit coupling. They hold for this slab and coverage, and the slab's size wasn't varied for this case.", "These are calculated steps on ideal slabs, and no forecast of whether or where a film grows, even where the methods agree. A rule that we built on such steps called 22 of 50 published cases of selective deposition rightly (44%), where always saying “no selectivity” gets 25.", "The SiOCH slab may not be in its lowest form. "], "doubts": ["Some of these results are doubtful; see the notes after them."], "coverages": {"about": "An energy of adding is the equation's, for each molecule that was added since the row before, and is negative where that is favourable. Heights are those of each molecule's top atom above the clean face's four highest heavy atoms. The hidden share and the widest opening (a circle's diameter) are of the molecules' van der Waals spheres, seen from straight above. The spacing is the mean distance to the nearest molecule's foot. Charges are Bader's, for each molecule's largest fragment. All but the energies are r²SCAN+rVV10's.", "in_order": [{"molecules": 0, "per_nm2": 0.0, "protons_on_the_face": {"O–H": 2}, "dipole_e_Å": -0.13, "levels_from_the_vacuum_eV": {"highest_filled": -7.73, "lowest_empty": -1.43}}, {"molecules": 1, "per_nm2": 0.7, "is": "the full layer", "energy_of_adding_eV": {"r²SCAN+rVV10": -1.0, "rev-vdW-DF2": -0.94, "optB88-vdW": -1.09, "HSE06-D3(BJ)": -1.1, "ωB97M-V": -1.03}, "bonds_to_the_face": {"Si–O": {"for_each_molecule": 1.0, "mean_Å": 1.65}}, "heights_Å": [3.1], "spacing_Å": 12.0, "hidden_share": 0.2, "widest_opening_Å": 10.4, "charge_e": 0.87, "protons_on_the_face": {"O–H": 1}, "dipole_e_Å": 0.0, "levels_from_the_vacuum_eV": {"highest_filled": -7.05, "lowest_empty": -1.24}}, {"molecules": 2, "per_nm2": 1.4, "is": "one more than the full layer", "bonds_to_the_face": {"Si–O": {"for_each_molecule": 1.0, "mean_Å": 1.67}}, "heights_Å": [3.3, 3.4], "spacing_Å": 6.1, "hidden_share": 0.43, "widest_opening_Å": 5.8, "charge_e": 0.86, "dipole_e_Å": 0.24, "levels_from_the_vacuum_eV": {"highest_filled": -6.9, "lowest_empty": -0.98}}]}, "full_layer": {"criterion": "By our own criterion the layer is full once further molecules would each gain over 0.5 eV less than the first, on average. That is the least limit that we use.", "molecules": 1, "per_nm2": 0.7, "count_by_each_method_among_the_listed_coverages": {"r²SCAN+rVV10": 1, "rev-vdW-DF2": 1, "optB88-vdW": 1, "HSE06-D3(BJ)": 1, "ωB97M-V": 1}}, "values": [{"quantity": "the energy of adding the first molecule", "eV": {"r²SCAN+rVV10": -1.0, "rev-vdW-DF2": -0.94, "optB88-vdW": -1.09, "HSE06-D3(BJ)": -1.1, "ωB97M-V": -1.03}, "agreement": "The slab's 5 methods with dispersion agree on the sign, and span 0.16 eV, or 16% of r²SCAN+rVV10's value."}], "structure": {"about": "The full layer as r²SCAN+rVV10 relaxed it, in Å, without the hydrogens on carbon. The vacuum lies along +z.", "cell_in_the_plane": [[12.05, 0.0], [-0.18, 12.04]], "molecules": ["Si 12.39 0.94 16.95; C 12.78 -0.78 17.53; C 13.87 1.72 16.14; C 11.75 1.97 18.36"], "atoms_of_the_face_that_they_are_bonded_to": "O 11.18 0.85 15.84"}, "notes_on_the_results": {"doubts": ["The layer that we call full hides 20% of the face, not counting the face's own groups, and has an opening 10.4 Å wide. One more molecule can be added, and only our criterion on its energy stops the layer there."]}, "run_times": ["search for a layer's packing with the learned potential PET-MAD and D3(BJ), 3 runs (122 to 148 atoms): 2 to 459 s each on 32 vCPUs (AMD EPYC).", "r²SCAN+rVV10 relaxation, with the learned potential PET-MAD choosing the steps, 2 runs (109 atoms): 27 to 59 s each on 16 vCPUs (AMD EPYC).", "r²SCAN+rVV10 single point, with a search for lower electronic states, 4 runs (109 to 133 atoms): 54 to 68 s each on 16 vCPUs (AMD EPYC).", "anneals by molecular dynamics, and relaxations with a learned potential, and not DFT, 2 runs (121 to 133 atoms): 112 to 153 s each on one shared H100.", "r²SCAN+rVV10 start of a relaxation, with the learned potential PET-MAD choosing the steps, 8 runs (121 to 133 atoms): 35 to 63 s each on 16 vCPUs (AMD EPYC).", "r²SCAN+rVV10 relaxation of a molecule in the DFT code, with the learned potential PET-MAD choosing the steps, 2 runs (10 to 22 atoms): 39 to 44 s each on 8 vCPUs (AMD EPYC).", "r²SCAN+rVV10 single point of a molecule in the DFT code, with a search for lower electronic states, 2 runs (10 to 22 atoms): 35 to 49 s each on 8 vCPUs (AMD EPYC).", "rev-vdW-DF2 single point, with a search for lower electronic states, 4 runs (109 to 133 atoms): 39 to 48 s each on 16 vCPUs (AMD EPYC).", "optB88-vdW single point, with a search for lower electronic states, 4 runs (109 to 133 atoms): 44 to 55 s each on 16 vCPUs (AMD EPYC).", "HSE06-D3(BJ) single point, with a search for lower electronic states (109 atoms): 15 s on one H100.", "ωB97M-V single point, with a search for lower electronic states, 3 runs (109 to 133 atoms): 22 to 34 s each on one H200.", "HSE06-D3(BJ) single point, with a search for lower electronic states, 3 runs (109 to 133 atoms): 14 to 15 s each on one H200.", "ωB97M-V single point, with a search for lower electronic states (121 atoms): 32 s on one H100.", "rev-vdW-DF2 single point of a molecule in the DFT code, with a search for lower electronic states, 2 runs (10 to 22 atoms): 24 to 26 s each on 8 vCPUs (AMD EPYC).", "optB88-vdW single point of a molecule in the DFT code, with a search for lower electronic states, 2 runs (10 to 22 atoms): 25 to 27 s each on 8 vCPUs (AMD EPYC).", "HSE06-D3(BJ) single point of a molecule in the DFT code, with a search for lower electronic states (22 atoms): 11 s on one H200.", "ωB97M-V single point of a molecule in the DFT code, with a search for lower electronic states (22 atoms): 22 s on one H200.", "HSE06-D3(BJ) single point of a molecule in the DFT code, with a search for lower electronic states (10 atoms): 26 s on 8 vCPUs (AMD EPYC).", "ωB97M-V single point of a molecule in the DFT code, with a search for lower electronic states (10 atoms): 69 s on 8 vCPUs (AMD EPYC)."]}